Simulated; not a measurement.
{"formula": "Li2ZnSnSe4", "space_group": "Pc", "property": "point defect", "of": {"defect": "Sn vacancy"}, "method": {"name": "HSE06 supercell at one k-point, with the atoms held where r²SCAN left them after a search in PBEsol, and corrected for its size", "program": "VASP 6.6.1, with our DFT code for the band gap and the permittivities, and pydefect 0.10.1 for the correction", "known_error": "This sort of defect wasn't checked systematically, but donors' levels deeper than 0.1 eV were 0.3 eV from measured ones on average, and anion vacancies' 0.5 eV; it binds localised holes less deeply than our study in r²SCAN, by up to 2 eV in the widest gaps."}, "notes": ["Charges from +2 to −4 were calculated, in a supercell of 48 atoms whose images lie 9.8 Å apart. There, at one mean-value k-point, away from Γ, VASP relaxed 60 defect structures with PBEsol, and then, with r²SCAN, the best at each charge that the defect held. A relaxation stops, often at its first step in the second functional, once it is predicted to gain under 4 meV more in the first or 8 meV in the second, and that gain is counted. One that runs out of steps may have up to 50 meV left. The size correction (after Kumagai and Oba) uses a static permittivity of 7.5 to 8.3 by axis.", "The remaining notes are on the crystal's structure and ground state.", "The gap in r²SCAN is typically 20 to 30% too narrow, by our tests."], "caution": "Some of these results are doubtful; see the notes after them.", "structure": {"cell": {"a": 6.732, "b": 7.068, "c": 10.738, "beta": 128.78}, "sites": [["Li", "2a", 0, 0.1598, 0], ["Li", "2a", 0.2534, 0.335, 0.755], ["Zn", "2a", 0.7475, 0.3249, 0.2509], ["Sn", "2a", 0.4995, 0.1729, 0.5028], ["Se", "2a", 0.1166, 0.1822, 0.4982], ["Se", "2a", 0.382, 0.3277, 0.2515], ["Se", "2a", 0.6275, 0.1673, 0.0086], ["Se", "2a", 0.8689, 0.3455, 0.7507]], "relaxed_in": "r²SCAN", "starting_structure": "a measured one from the Crystallography Open Database"}, "values": {"host_band_gap_eV": 2.57, "stable_charges": [2, 1, 0, -2, -3], "transition_levels": [{"charges": "+2/+1", "above_valence_band_eV": 0.86, "below_conduction_band_eV": 1.71}, {"charges": "+1/0", "above_valence_band_eV": 1.35, "below_conduction_band_eV": 1.23}, {"charges": "0/-2", "above_valence_band_eV": 2.08, "below_conduction_band_eV": 0.5}, {"charges": "-2/-3", "above_valence_band_eV": null, "below_conduction_band_eV": null}]}, "ground_state": {"method": "r²SCAN", "program": "our DFT code", "energy_above_hull_meV_per_atom": 0, "magnetic_order": "none"}, "notes_on_the_results": {"notes": ["VASP then ran HSE06 on eight of the defect's structures and on the perfect cell, with the atoms held. Those are the states that were stable in r²SCAN or might become so, and the hybrid hasn't tested any other charge. The valence-band top is the perfect cell's highest level, moved by r²SCAN's step from its k-point to the true top, and the gap of 2.6 eV is HSE06's by our DFT code. These values leave out spin–orbit coupling, which narrows the ground state's gap by 0.10 eV.", "A hybrid can put a charge's structures and spins in another order than r²SCAN does, and tends to favour bonds between anions. So any other one that r²SCAN had relaxed was to be repeated too, if by r²SCAN's differences of energy it would come within 0.2 eV of being stable in HSE06, or within 0.8 eV where it has more such bonds than r²SCAN's choice. That added four runs, at a charge of +2, +1, 0 and −2. For the charge of +2, another structure lies 0.04 eV below the first one that HSE06 ran, and takes its place. r²SCAN had put it about as low as its own choice.", "As the Fermi level rises through the gap, the defect's charge goes from +2 to +1, then 0, then −2, then −3. (+2/+1) lies 0.86 eV above the valence-band top and 1.71 eV below the conduction-band bottom. (+1/0) lies 1.35 eV above the valence-band top and 1.23 eV below the conduction-band bottom. (0/−2) lies 2.08 eV above the valence-band top and 0.50 eV below the conduction-band bottom. It takes more than one electron at once (negative U), and there the charge −1 lies 0.34 eV higher.", "At a charge of −3, with one unpaired electron and 89% of the atoms' spin on two Se, its 4 nearest Se (at first 2.54 Å away) move by up to 0.9 Å outwards and 0.4 Å inwards. At a charge of −2, one Li atom nearby moves 1.8 Å towards the site, and then has 4 Se at 2.43 to 2.76 Å, while one other Li atom moves 1.7 Å towards the site, and two Se have formed a bond of 2.43 Å. At a charge of 0, one Se atom nearby moves 3.2 Å, into the empty site, and then has 3 Se at 2.54 to 2.63 Å. At a charge of +1, with one unpaired electron and 88% of the atoms' spin on four Se, one Se atom nearby moves 2.7 Å, into the empty site, and then has 3 Se at 2.48 to 2.52 Å. At a charge of +2, one Se atom nearby moves 2.5 Å, into the empty site, and then has 3 Se at 2.39 Å.", "At a charge of 0 and −2 at least one starting structure didn't settle, or rearranged the whole cell, and is left out. At a charge of −2 or above, the vacancy's holes can bond the anions around it in many ways. So further starting structures brought those anions together, or moved one towards the empty site. The most promising new structures, if any, were also relaxed in r²SCAN, and count where it finds them clearly lower. A still lower one isn't ruled out. That near the conduction-band bottom, and at so high a charge, (−2/−3) may not lie in the gap at all, given the error of the correction for the cell's size.", "At a charge of 0, +1 and +2 it has in effect become Se on Sn's site beside a vacancy of Se. No barrier to that change was calculated, so a plain vacancy may persist, with other levels. Only the nearest neighbours are listed, so longer bonds may be left out.", "HSE06 often makes so wide a gap too narrow, by a few tenths of an eV or, in the widest, by over 2 eV, so levels may lie further from one edge or both than is given, and one just inside the true gap may be missed.", "Separate calculations, on this crystal or similar ones, suggest that, at a charge of −2, −3 or −4, the vacancy may have a lower structure than this search found, in which an atom of another element has left its own site for the empty one. So the values that this is estimated to change most aren't given, and others may be off by some tenths of an eV. The other values and notes are for the structures that were found, which may persist behind a barrier that wasn't calculated."]}, "run_times": {"this_property": ["Our DFT code, r²SCAN single point (16 atoms, 36 k-points): 26 s on 4 vCPUs (Intel Xeon).", "Our DFT code, HSE06 single point with band energies (16 atoms, 36 k-points, bands at 3 k-points): 4.6 min on 16 vCPUs (Intel Xeon).", "Our DFT code, r²SCAN single point with band energies (16 atoms, 54 k-points, bands at 4 k-points): 28 s on 4 vCPUs (Intel Xeon).", "Our DFT code, r²SCAN DFPT Γ-point phonons, permittivity and Born charges with their ground state (16 atoms, 36 k-points, further k-points of its own for the field's response): 2.0 min on 16 vCPUs (AMD EPYC).", "pydefect, finite-size charge corrections, 74 runs: 2 to 4 s each on 4 vCPUs, summing to 3.1 min.", "Its runs, timed or not, include those on the perfect crystal, and the semilocal search for the defect's structures."]}}